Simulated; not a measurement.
{"series": "Hf(MeCp)2* (MeCp is methylcyclopentadienyl, C6H7), on the clean faces of conductors", "what_changes": "the face", "about": "These values are gathered from the members' own records, and the series may have further members that aren't given here. A pair of members is compared in the methods that have both. The methods disagree on it if two put it in opposite orders, each by more than any stated margin, and it's otherwise too close to tell if one is within that margin. Signs are counted likewise. A percentage is null where the mean size is within the margin. Agreement between methods doesn't show that they're right.", "quantities": [{"quantity": "the energy of Hf(solid) + 12 CH4(g) → Hf(MeCp)2* + 17 H2(g), in eV", "methods_and_checks": ["Plane-wave PAW DFT. rev-vdW-DF2 made the structures and vibrations, from starts that learned potentials proposed, and r²SCAN+rVV10, optB88-vdW and RPBE are single points on those structures. optB88-vdW is close kin to rev-vdW-DF2, so their agreement shows little, and RPBE has no dispersion, so it binds large fragments too weakly. A star marks what is adsorbed. Each fragment is alone in its cell on a clean face, where a film that grows is crowded and rough. Energies are electronic, with no zero-point energy unless they say so. Against 9 binding energies of H, O and small molecules on Ru, Rh and Ir, derived from measurements, the mean absolute error was 0.33 eV (29% of the mean size) in rev-vdW-DF2, 0.49 (43%) in r²SCAN+rVV10, 0.33 (29%) in optB88-vdW and 0.29 (25%) in RPBE. In rev-vdW-DF2, all of them were too strong. RPBE's error is mostly that of NH₃ and two alkanes, which it binds too weakly or not at all. In rev-vdW-DF2, 7 differences between them of over 0.2 eV (0.61 on average) were 25% off, and 100% had the right sign. So rev-vdW-DF2 missed our pass mark (0.2 eV and 25%, with differences under 50% off and 85% right in sign). Trends between faces are barely tested. No measured case had a halogen, a precursor or a large ligand, or was on Mo or a compound. In all 26 whole reactions that were checked against tabulated enthalpies (of metal halides, carbonyls and RuO₄), all four methods put the way from the gaseous precursor to the film too far uphill, by a mean 1.6 to 1.9 eV a molecule (47% to 57% of the mean size). Their spread doesn't show this error, and how it's shared among the steps is unknown."], "members": [{"member": "HfN(100)", "rev-vdW-DF2": 9.96, "r²SCAN+rVV10": 11.07, "optB88-vdW": 9.73, "RPBE": 13.56}, {"member": "HfSi(210)", "rev-vdW-DF2": 9.8, "r²SCAN+rVV10": 11.21, "optB88-vdW": 9.76, "RPBE": 13.55}], "agreement": {"margin": 0.05, "all methods but RPBE": {"on_each_member's_sign": {"agree": 2, "disagree": 0}, "on_each_pair's_order": {"agree": 0, "disagree": 1}}, "all methods": {"on_each_member's_sign": {"agree": 2, "disagree": 0}, "on_each_pair's_order": {"agree": 0, "disagree": 1}}, "r²SCAN+rVV10 against rev-vdW-DF2": {"on_each_member's_sign": {"agree": 2, "disagree": 0}, "on_each_pair's_order": {"agree": 0, "disagree": 1}, "mean_difference": 1.26, "mean_absolute_difference_as_percent_of_the_mean_size": 12.8, "mean_absolute_difference_in_changes_between_members_as_percent_of_their_mean_size": 187.5}, "optB88-vdW against rev-vdW-DF2": {"on_each_member's_sign": {"agree": 2, "disagree": 0}, "on_each_pair's_order": {"agree": 0, "disagree": 0, "too_close_to_tell": 1}, "mean_difference": -0.135, "mean_absolute_difference_as_percent_of_the_mean_size": 1.4, "mean_absolute_difference_in_changes_between_members_as_percent_of_their_mean_size": 118.7}, "RPBE against rev-vdW-DF2": {"on_each_member's_sign": {"agree": 2, "disagree": 0}, "on_each_pair's_order": {"agree": 0, "disagree": 0, "too_close_to_tell": 1}, "mean_difference": 3.67, "mean_absolute_difference_as_percent_of_the_mean_size": 37.2, "mean_absolute_difference_in_changes_between_members_as_percent_of_their_mean_size": 93.8}}}]}